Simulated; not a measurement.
{"formula": "C7H7Ag2BrO8S", "space_group": "P-1", "property": "one free layer's structure and bands, and the energy to peel it off the crystal", "method": {"name": "r²SCAN+rVV10, with HSE06 for the gap that is marked so", "program": "dft", "known_error": "In our tests its exfoliation energies lay within the wide scatter of measurements for three crystals and 35% under the one measurement for a fourth, the gaps of 11 monolayers were on average a fifth narrower than tunnelling spectra give on a substrate (which itself narrows them), and the ionisation energies of three dichalcogenides were within 0.15 eV of the usual values on a substrate, so that with the narrow gaps their affinities came out 0.4 to 0.6 eV too large, while wide-gap BN's ionisation energy was 1.5 eV too small. Those tests were all without HSE06."}, "notes": ["Energies are for each Å² that the layer has in the crystal.", "The layers touch through hydrogen atoms and may be held by hydrogen bonds, which hold none of the crystals in our tests.", "Here k is in the reciprocal vectors of the layer's cell.", "The layer's values leave out spin–orbit coupling.", "The shortest contact between the crystal's layers is H–O.", "The layer was relaxed with about 14 Å of vacuum between its images, keeping its symmetry, and wasn't tested for distortions or unstable vibrations.", "The space group and the ground state are the bulk crystal's, as are the sizes of the errors in the later notes, though their warnings about the method hold for the layer too.", "The remaining notes are on the crystal's structure and ground state.", "r²SCAN+rVV10 puts Cu's and Ag's filled d levels too high, so such a compound's gap is typically 0.8 to 1.5 eV too narrow, and can close."], "caution": "Some of these results are doubtful; see the notes after them.", "structure": {"free_layer": {"layer_group_in_its_standard_setting": "p-1", "cell": {"a": 5.72, "b": 13.063, "gamma": 106.93}, "columns": ["element", "x", "y", "height_Å"], "atoms": [["Ag", 0.9847, 0.9302, -1.068], ["Ag", 0.2575, 0.5763, -0.101], ["Ag", 0.7425, 0.4237, 0.101], ["Ag", 0.0153, 0.0698, 1.068], ["H", 0.3744, 0.9998, -3.584], ["H", 0.9633, 0.2279, -3.459], ["H", 0.829, 0.7637, -3.011], ["H", 0.0949, 0.7694, -2.718], ["H", 0.5149, 0.5777, -2.533], ["H", 0.6613, 0.661, -1.532], ["H", 0.3905, 0.8128, -0.088], ["H", 0.6095, 0.1872, 0.088], ["H", 0.3387, 0.339, 1.532], ["H", 0.4851, 0.4223, 2.533], ["H", 0.9051, 0.2306, 2.718], ["H", 0.171, 0.2363, 3.011], ["H", 0.0367, 0.7721, 3.459], ["H", 0.6256, 0.0002, 3.584], ["C", 0.1569, 0.1095, -3.653], ["C", 0.3286, 0.0657, -3.105], ["C", 0.0985, 0.1942, -3.036], ["C", 0.4457, 0.1064, -1.909], ["C", 0.2135, 0.235, -1.847], ["C", 0.6316, 0.0599, -1.316], ["C", 0.3874, 0.192, -1.265], ["C", 0.6126, 0.808, 1.265], ["C", 0.3684, 0.9401, 1.316], ["C", 0.7864, 0.765, 1.847], ["C", 0.5543, 0.8936, 1.909], ["C", 0.9014, 0.8058, 3.036], ["C", 0.6714, 0.9343, 3.105], ["C", 0.8431, 0.8905, 3.653], ["O", 0.9924, 0.8135, -2.957], ["O", 0.5402, 0.6507, -2.248], ["O", 0.682, 0.9845, -1.891], ["O", 0.9357, 0.3615, -1.778], ["O", 0.3674, 0.4353, -1.196], ["O", 0.9139, 0.6826, -0.349], ["O", 0.7295, 0.1034, -0.219], ["O", 0.4923, 0.2318, -0.108], ["O", 0.5077, 0.7682, 0.108], ["O", 0.2705, 0.8966, 0.219], ["O", 0.0862, 0.3174, 0.349], ["O", 0.6325, 0.5647, 1.196], ["O", 0.0643, 0.6385, 1.778], ["O", 0.318, 0.0155, 1.891], ["O", 0.4598, 0.3493, 2.248], ["O", 0.0076, 0.1865, 2.957], ["S", 0.1433, 0.3436, -1.066], ["S", 0.8567, 0.6564, 1.066], ["Br", 0.9919, 0.0517, -5.242], ["Br", 0.0081, 0.9483, 5.242]], "relaxed_in": "r²SCAN+rVV10"}, "bulk_crystal": {"cell": {"a": 6.47, "b": 9.288, "c": 10.101, "alpha": 82.81, "beta": 74.65, "gamma": 87.8}, "sites": [["Ag", "2i", 0.0335, 0.356, 0.4677], ["Ag", "2i", 0.347, -0.0248, 0.8579], ["H", "2i", 0.0599, 0.5998, 0.0991], ["H", "2i", 0.1849, 0.0574, 0.3782], ["H", "2i", 0.1871, 0.0775, 0.5268], ["H", "2i", 0.2807, 0.8034, 0.6563], ["H", "2i", 0.399, 0.2468, 0.6383], ["H", "2i", 0.4949, 0.8893, 0.611], ["H", "2i", 0.4705, 0.6775, 0.7665], ["C", "2i", 0.1883, 0.5825, 0.1499], ["C", "2i", 0.2536, 0.6962, 0.2054], ["C", "2i", 0.2887, 0.4483, 0.1608], ["C", "2i", 0.3104, 0.4839, 0.6437], ["C", "2i", 0.4207, 0.6789, 0.2711], ["C", "2i", 0.4519, 0.4273, 0.2262], ["C", "2i", 0.4812, 0.459, 0.7172], ["O", "2i", 0.0416, 0.1507, 0.8768], ["O", "2i", 0.0661, 0.9188, 0.3208], ["O", "2i", 0.2294, 0.6088, 0.6312], ["O", "2i", 0.2572, 0.3744, 0.5956], ["O", "2i", 0.235, 0.1235, 0.4317], ["O", "2i", 0.3073, 0.9601, 0.091], ["O", "2i", 0.3395, 0.8988, 0.6542], ["O", "2i", 0.5175, 0.2074, 0.6803], ["S", "2i", 0.134, 0.8689, 0.1841], ["Br", "2i", 0.2013, 0.2926, 0.0845]], "relaxed_in": "r²SCAN+rVV10", "starting_structure": "a measured one from the Crystallography Open Database"}}, "values": {"exfoliation_energy_meV_per_Å2": null, "exfoliation_energy_without_relaxing_the_layer_meV_per_Å2": 42.4, "layer_band_gap_eV": null, "layer_spacing_in_the_crystal_Å": 7.11, "shortest_contact_between_layers_Å": 1.69}, "ground_state": {"method": "r²SCAN+rVV10", "program": "dft", "energy_above_hull_meV_per_atom": 210, "magnetic_order": "none"}, "notes_on_the_results": {"notes": ["As the free layer relaxes it breaks or forms bonds (Ag–Ag goes from 4.69 to 3.05 Å), so it's no longer the crystal's layer. The state of the free layer is in doubt, since its cell was still changing at our limit on its steps. So the relaxed layer's figures are unreliable, and none is given as a value. Its structure is given as its runs left it.", "The layer changes its shape when it's freed, with atoms moving by up to 2.6 Å.", "Where the edges lie is less sure than the gap, since other valleys may come close.", "In HSE06, by the DFT code, at the same positions and without spin–orbit coupling, the layer's gap is 3.92 eV, direct or nearly so. The crystal's gap in HSE06 is 3.54 eV."]}, "run_times": {"this_property": ["r²SCAN+rVV10 single point, 10 runs (52 atoms): from 12 s (32 k-points) to 22 s (8 k-points, cell with vacuum) on 16 vCPUs (AMD EPYC), summing to 2.8 min.", "r²SCAN+rVV10 relaxation in a fixed cell, 13 runs (52 atoms): from 32 s (32 k-points, 13 steps) to 92 s (8 k-points, cell with vacuum, 18 steps) on 16 vCPUs (AMD EPYC), summing to 14 min.", "r²SCAN+rVV10 single point with band energies, 2 runs (52 atoms, 8 k-points, cell with vacuum): 64 s (bands at 31 k-points) and 68 s (bands at 55 k-points) on 16 vCPUs (AMD EPYC).", "HSE06 single point with band energies, 2 runs (52 atoms, bands at 3 k-points): 49 s (16 k-points) and 57 s (6 k-points, cell with vacuum) on 32 vCPUs (AMD EPYC).", "Together these used 6.1 vCPU-hours."]}}